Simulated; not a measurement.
{"material": "Sc on BeTe(110)", "family": "semiconductors under one contact", "design": {"semiconductor": "BeTe", "face": "(110)", "contact": "Sc"}, "name": "Sc on BeTe(110)", "semiconductor": "BeTe", "semiconductor_face": "(110)", "contact": "Sc", "contact_structure": "hcp", "contact_space_group": "P6_3/mmc", "spin": "none, so any magnetic order is left out", "terminating_element": null, "segregated_element": null, "method": "Periodic cells of alternating semiconductor and contact, each with two interfaces and its own orientation of the contact, which takes the strain. The learned potential PET-MAD chose each cell's endings and arrangement. Our DFT code then relaxed all but the semiconductor's middle in r²SCAN (PAW, 480 eV). A barrier joins r²SCAN's Fermi level to the bulk's HSE06 band edges through the electrostatic potential in that middle, with spin–orbit coupling in the valence edge. It and the interface energy are means of the cell's two interfaces. The interface energy is against the bulk semiconductor and the strained contact, whose strain energy is the learned potential's, at the chemical potentials given, which are in the middle of any range that is left free, and against the pure element for any added atoms. That with no reservoir has each cell at the potentials that favour it least, of those that the two crystals allow. A relaxation has settled once its forces are under 0.12 eV/Å and the next step promises under 0.03 eV, or once they are under 0.35 eV/Å and two steps have gained under 0.03 eV.", "check_against_measurements": {"summary": "The calculated electron barriers were compared with 84 published values, for cleanly laid metals and a few silicides on 16 semiconductors, and their difference between two semiconductors under one contact was 0.42 eV off (root mean square), or 0.38 eV without two partly finished cases. Diamond, SiC, GaN and ZnO were then set aside, as their barriers had been 0.6 to 1.2 eV off in separate checks of changing the contact, and on the other eleven it was 0.30 eV off, against 0.58 eV for predicting none, with barriers that were 0.16 eV too low on average, and nearly 0.4 eV on ZnS, ZnTe and CdTe. The difference between two contacts on one III–V crystal was worse than predicting none, and so was that between two nitrides or other such compounds on Si or Ge. On Ge, counting a later comparison, six of the seven contacts that were calculated under 0.35 eV measure 0.49 to 0.60. The ordered alloys, InAs, GaSb, AlSb, AlP, BP, BAs, BeTe, CdSe, the polar faces of CdS, compound contacts on any of these but Si and Ge, hole barriers, interface energies and the effect of changing the face are unchecked.", "properties": {"electron barrier": {"bar": "missed, with an error in a change of 0.42 eV, against a bar of 0.40 and 1.50 for predicting no change, once two partly finished cases are counted", "least_change_taken_as_resolved": "0.45 eV"}}, "failed": {"a barrier's change between two contacts on one III–V crystal": "an error in a change of 0.22 eV, against a bar of 0.40 and 0.17 for predicting no change", "a barrier's change between two nitrides or other such compounds on Si or Ge": "an error in a change of 0.36 eV, against a bar of 0.40 and 0.26 for predicting no change"}}, "notes": ["every interface is clean and at 0 K; the search lets the outer 3 to 4 Å of each crystal mix, which for a reactive metal can take up most or all of the contact, as that may be only 11 Å thick", "the search is short and can miss the lowest arrangement, and the barriers have no image lowering or band bending", "the k-mesh is shifted to leave out the zone's centre, so states at a band's very edge aren't sampled; a negative barrier means that the Fermi level lies in the band, and its size is rough", "VASP supplied the band edges' small steps from the k-mesh to the true extrema, and the spin–orbit shift"], "caution": "Some of these results are doubtful; see the notes after them.", "electron_barrier_eV": 1.17, "hole_barrier_eV": 1.24, "hse06_band_gap_eV": 2.41, "interface_energy_J_per_m2": -1.15, "interface_energy_with_no_reservoir_J_per_m2": -0.79, "values_are": "means over the cells", "cells_without_a_result": 0, "barrier_standard_error_eV": 0.09, "barrier_standard_error_is": "from these cells' scatter", "chemical_potentials_against_the_elements_eV": {"Be": -0.47, "Te": -0.47, "Sc": 0.0}, "cells": [{"contact_face": "(10-10)", "contact_strains_percent": [4.1, -5.5], "area_angstrom2": 68.0, "formula": "Be36Sc40Te43", "electron_barrier_eV": 1.12, "hole_barrier_eV": 1.29, "interface_energy_J_per_m2": -1.5, "rough_electron_barriers_at_the_semiconductors_upper_and_lower_faces_from_the_field_in_its_middle_eV": [1.05, 1.19], "depth_of_the_deepest_atom_whose_bonding_differs_from_the_bulks_angstrom": 6.0, "k_mesh": [4, 4, 1], "largest_force_eV_per_angstrom": 0.059, "relaxation_settled": true, "thickest_mixed_layer_angstrom": 5.8, "contact_atoms": 40, "contact_atoms_over_3.6_angstrom_from_the_semiconductors": 15, "structure_from_the_learned_potential": {"lattice_angstrom": [[4.002, 5.66, 0.0], [-8.005, 5.66, 0.0], [-2.709, -2.053, 41.2]], "species": ["Sc", "Sc", "Sc", "Sc", "Te", "Sc", "Sc", "Sc", "Be", "Be", "Te", "Te", "Sc", "Sc", "Te", "Sc", "Be", "Sc", "Te", "Te", "Be", "Be", "Sc", "Be", "Be", "Te", "Te", "Te", "Te", "Te", "Te", "Be", "Be", "Be", "Te", "Te", "Te", "Be", "Be", "Be", "Te", "Te", "Te", "Be", "Be", "Be", "Te", "Te", "Te", "Be", "Be", "Be", "Te", "Te", "Te", "Be", "Be", "Be", "Te", "Te", "Te", "Be", "Be", "Be", "Te", "Te", "Te", "Be", "Be", "Be", "Te", "Te", "Te", "Be", "Be", "Be", "Be", "Be", "Be", "Te", "Te", "Te", "Be", "Te", "Te", "Te", "Be", "Sc", "Te", "Sc", "Te", "Sc", "Te", "Sc", "Te", "Sc", "Sc", "Sc", "Sc", "Sc", "Sc", "Sc", "Sc", "Sc", "Sc", "Sc", "Sc", "Sc", "Sc", "Sc", "Sc", "Sc", "Sc", "Sc", "Sc", "Sc", "Sc", "Sc", "Sc"], "cartesian_positions_angstrom": [[1.58, 4.953, -15.748], [-0.257, 1.954, -15.718], [-4.338, 4.892, -15.485], [-2.141, 7.609, -15.493], [0.883, 7.883, -14.99], [-3.412, 10.428, -14.745], [-5.22, 7.771, -14.461], [-1.386, 4.608, -14.326], [-2.948, 6.469, -13.386], [-2.634, 8.62, -13.023], [1.36, 4.661, -12.899], [0.405, 1.168, -12.86], [-0.34, 7.244, -12.376], [-5.121, 5.148, -12.155], [-2.207, 5.16, -11.411], [-4.242, 10.088, -11.056], [-1.97, 8.775, -11.024], [-0.085, 3.199, -10.82], [-5.466, 7.46, -10.13], [1.733, 7.106, -10.043], [-0.315, 8.546, -9.953], [-1.926, 9.821, -9.352], [-2.798, 7.216, -8.981], [-1.992, 2.794, -7.993], [-5.925, 8.484, -7.956], [0.034, 4.194, -8.073], [-3.804, 4.53, -8.108], [-3.961, 10.022, -8.056], [-2.001, 7.075, -6.004], [-6.004, 7.075, -6.004], [-2.001, 1.415, -6.004], [-4.002, 5.66, -6.004], [-8.005, 5.66, -6.004], [0.0, 5.66, -6.004], [-4.002, 4.245, -4.002], [-4.002, 9.905, -4.002], [0.0, 4.245, -4.002], [-2.001, 8.49, -4.002], [-6.004, 8.49, -4.002], [-2.001, 2.83, -4.002], [-2.001, 7.075, -2.001], [-6.004, 7.075, -2.001], [-2.001, 1.415, -2.001], [-4.002, 5.66, -2.001], [-8.005, 5.66, -2.001], [0.0, 5.66, -2.001], [-4.002, 4.245, 0.0], [-4.002, 9.905, 0.0], [0.0, 4.245, 0.0], [-2.001, 8.49, 0.0], [-6.004, 8.49, 0.0], [-2.001, 2.83, 0.0], [-2.001, 7.075, 2.001], [-6.004, 7.075, 2.001], [-2.001, 1.415, 2.001], [-4.002, 5.66, 2.001], [-8.005, 5.66, 2.001], [0.0, 5.66, 2.001], [-4.002, 4.245, 4.002], [-4.002, 9.905, 4.002], [0.0, 4.245, 4.002], [-2.001, 8.49, 4.002], [-6.004, 8.49, 4.002], [-2.001, 2.83, 4.002], [-2.001, 7.075, 6.004], [-6.004, 7.075, 6.004], [-2.001, 1.415, 6.004], [-4.002, 5.66, 6.004], [-8.005, 5.66, 6.004], [0.0, 5.66, 6.004], [-4.008, 9.869, 7.986], [-0.0, 4.237, 8.004], [-4.003, 4.25, 8.017], [-2.004, 2.841, 7.965], [-1.999, 8.49, 7.996], [-6.014, 8.47, 8.016], [-4.009, 11.296, 9.918], [-0.004, 5.706, 9.927], [-4.005, 5.662, 10.002], [2.022, 7.046, 9.936], [-2.012, 7.079, 10.033], [-6.027, 7.048, 10.076], [-1.967, 2.876, 11.809], [-3.983, 9.907, 11.977], [-0.116, 4.455, 12.018], [-3.935, 4.229, 12.008], [-1.95, 8.589, 11.939], [-6.132, 8.227, 12.737], [-1.772, 1.666, 13.976], [-0.222, 5.875, 14.614], [-2.068, 8.017, 14.671], [-4.064, 10.778, 14.75], [-5.459, 6.134, 14.727], [-3.441, 3.905, 14.995], [1.624, 3.701, 15.465], [-3.834, 7.01, 16.923], [1.969, 7.029, 16.956], [-1.943, 9.95, 17.043], [-0.275, 4.325, 17.376], [-6.984, 7.082, 17.758], [-0.899, 7.179, 17.767], [-4.928, 9.962, 17.984], [-3.084, 4.205, 18.082], [-5.038, 5.718, 19.796], [-0.994, 2.697, 19.854], [-2.955, 8.456, 19.761], [1.022, 5.709, 19.855], [-3.961, 11.28, 20.789], [-0.014, 8.504, 20.794], [-5.99, 8.505, 20.717], [-1.954, 5.629, 20.715], [-1.985, 9.887, 22.78], [2.006, 7.051, 22.737], [-4.013, 7.093, 22.682], [0.051, 4.205, 22.695], [-4.95, 9.873, 23.719], [-0.972, 7.11, 23.619], [-7.003, 7.021, 23.74], [-3.001, 4.247, 23.551]]}, "structure_relaxed_in_r2scan": {"lattice_angstrom": [[4.002, 5.66, 0.0], [-8.005, 5.66, 0.0], [-2.743, -2.131, 41.162]], "species": ["Sc", "Sc", "Sc", "Sc", "Te", "Sc", "Sc", "Sc", "Be", "Be", "Te", "Te", "Sc", "Sc", "Te", "Sc", "Be", "Sc", "Te", "Te", "Be", "Be", "Sc", "Be", "Be", "Te", "Te", "Te", "Te", "Te", "Te", "Be", "Be", "Be", "Te", "Te", "Te", "Be", "Be", "Be", "Te", "Te", "Te", "Be", "Be", "Be", "Te", "Te", "Te", "Be", "Be", "Be", "Te", "Te", "Te", "Be", "Be", "Be", "Te", "Te", "Te", "Be", "Be", "Be", "Te", "Te", "Te", "Be", "Be", "Be", "Te", "Te", "Te", "Be", "Be", "Be", "Be", "Be", "Be", "Te", "Te", "Te", "Be", "Te", "Te", "Te", "Be", "Sc", "Te", "Sc", "Te", "Sc", "Te", "Sc", "Te", "Sc", "Sc", "Sc", "Sc", "Sc", "Sc", "Sc", "Sc", "Sc", "Sc", "Sc", "Sc", "Sc", "Sc", "Sc", "Sc", "Sc", "Sc", "Sc", "Sc", "Sc", "Sc", "Sc", "Sc"], "cartesian_positions_angstrom": [[1.665, 5.018, -15.749], [-0.17, 2.059, -15.663], [-4.314, 4.951, -15.497], [-2.109, 7.653, -15.49], [0.945, 7.939, -14.984], [-3.326, 10.469, -14.748], [-5.175, 7.816, -14.433], [-1.363, 4.715, -14.37], [-2.948, 6.511, -13.366], [-2.644, 8.639, -13.024], [1.31, 4.604, -12.921], [0.365, 1.131, -12.836], [-0.372, 7.267, -12.403], [-5.135, 5.119, -12.187], [-2.225, 5.131, -11.448], [-4.236, 9.898, -11.195], [-1.981, 8.742, -11.052], [-0.088, 3.167, -10.84], [-5.538, 7.391, -10.085], [1.693, 7.127, -10.048], [-0.31, 8.586, -10.016], [-1.958, 9.783, -9.368], [-2.8, 7.171, -9.143], [-2.0, 2.813, -7.996], [-5.921, 8.512, -7.943], [0.032, 4.189, -8.058], [-3.815, 4.515, -8.086], [-3.979, 10.035, -8.067], [-2.001, 7.075, -6.004], [-6.004, 7.075, -6.004], [-2.001, 1.415, -6.004], [-4.002, 5.66, -6.004], [-8.005, 5.66, -6.004], [0.0, 5.66, -6.004], [-4.002, 4.245, -4.002], [-4.002, 9.905, -4.002], [0.0, 4.245, -4.002], [-2.001, 8.49, -4.002], [-6.004, 8.49, -4.002], [-2.001, 2.83, -4.002], [-2.001, 7.075, -2.001], [-6.004, 7.075, -2.001], [-2.001, 1.415, -2.001], [-4.002, 5.66, -2.001], [-8.005, 5.66, -2.001], [0.0, 5.66, -2.001], [-4.002, 4.245, 0.0], [-4.002, 9.905, 0.0], [0.0, 4.245, 0.0], [-2.001, 8.49, 0.0], [-6.004, 8.49, 0.0], [-2.001, 2.83, 0.0], [-2.001, 7.075, 2.001], [-6.004, 7.075, 2.001], [-2.001, 1.415, 2.001], [-4.002, 5.66, 2.001], [-8.005, 5.66, 2.001], [0.0, 5.66, 2.001], [-4.002, 4.245, 4.002], [-4.002, 9.905, 4.002], [0.0, 4.245, 4.002], [-2.001, 8.49, 4.002], [-6.004, 8.49, 4.002], [-2.001, 2.83, 4.002], [-2.001, 7.075, 6.004], [-6.004, 7.075, 6.004], [-2.001, 1.415, 6.004], [-4.002, 5.66, 6.004], [-8.005, 5.66, 6.004], [0.0, 5.66, 6.004], [-4.017, 9.876, 7.979], [0.0, 4.246, 8.001], [-4.004, 4.252, 8.007], [-2.004, 2.845, 7.978], [-2.005, 8.492, 8.013], [-6.018, 8.469, 8.028], [-4.025, 11.3, 9.932], [-0.009, 5.719, 9.943], [-3.994, 5.656, 10.014], [2.018, 7.068, 9.946], [-2.016, 7.098, 10.04], [-6.031, 7.031, 10.056], [-1.995, 2.886, 11.852], [-4.028, 9.887, 11.939], [-0.139, 4.451, 12.002], [-3.957, 4.23, 11.999], [-1.984, 8.597, 12.004], [-6.188, 8.188, 12.77], [-1.678, 1.666, 13.988], [-0.169, 5.893, 14.62], [-2.056, 8.016, 14.573], [-4.042, 10.73, 14.706], [-5.448, 6.137, 14.761], [-3.419, 3.796, 15.082], [1.617, 3.683, 15.462], [-3.781, 7.066, 16.888], [2.001, 7.067, 16.979], [-1.947, 9.977, 17.033], [-0.266, 4.342, 17.374], [-6.953, 7.099, 17.758], [-0.833, 7.245, 17.759], [-4.937, 10.007, 17.972], [-3.081, 4.242, 18.108], [-5.032, 5.772, 19.788], [-0.968, 2.682, 19.852], [-2.92, 8.439, 19.722], [1.02, 5.732, 19.856], [-3.953, 11.259, 20.769], [0.016, 8.548, 20.796], [-5.965, 8.552, 20.663], [-1.941, 5.629, 20.704], [-1.975, 9.872, 22.772], [2.015, 7.06, 22.732], [-3.999, 7.118, 22.64], [0.072, 4.187, 22.68], [-4.941, 9.908, 23.69], [-0.946, 7.127, 23.567], [-6.993, 6.982, 23.746], [-3.0, 4.238, 23.511]]}}, {"contact_face": "(0001)", "contact_strains_percent": [-1.8, -3.8], "area_angstrom2": 90.6, "formula": "Be49Sc68Te58", "electron_barrier_eV": 1.35, "hole_barrier_eV": 1.06, "interface_energy_J_per_m2": -1.0, "rough_electron_barriers_at_the_semiconductors_upper_and_lower_faces_from_the_field_in_its_middle_eV": [1.16, 1.54], "k_mesh": [6, 2, 1], "largest_force_eV_per_angstrom": 0.062, "relaxation_settled": true, "thickest_mixed_layer_angstrom": 4.1, "contact_atoms": 68, "contact_atoms_over_3.6_angstrom_from_the_semiconductors": 39, "structure_from_the_learned_potential": {"lattice_angstrom": [[0.0, 5.66, 0.0], [-16.009, 0.0, 0.0], [1.311, 0.833, 45.971]], "species": ["Sc", "Sc", "Sc", "Sc", "Sc", "Sc", "Sc", "Sc", "Sc", "Sc", "Te", "Sc", "Sc", "Sc", "Sc", "Sc", "Sc", "Sc", "Sc", "Te", "Te", "Te", "Te", "Te", "Te", "Te", "Te", "Be", "Be", "Be", "Be", "Be", "Be", "Be", "Be", "Te", "Te", "Te", "Te", "Te", "Te", "Te", "Te", "Be", "Be", "Be", "Be", "Te", "Te", "Te", "Te", "Be", "Be", "Be", "Be", "Te", "Te", "Te", "Te", "Be", "Be", "Be", "Be", "Te", "Te", "Te", "Te", "Be", "Be", "Be", "Be", "Te", "Te", "Te", "Te", "Be", "Be", "Be", "Be", "Te", "Te", "Te", "Te", "Be", "Be", "Be", "Be", "Te", "Te", "Te", "Te", "Be", "Be", "Be", "Be", "Te", "Te", "Te", "Te", "Be", "Be", "Be", "Be", "Be", "Be", "Be", "Te", "Be", "Te", "Te", "Te", "Te", "Be", "Te", "Te", "Be", "Sc", "Sc", "Te", "Sc", "Te", "Te", "Be", "Sc", "Be", "Te", "Sc", "Sc", "Sc", "Sc", "Sc", "Sc", "Te", "Te", "Be", "Sc", "Sc", "Sc", "Sc", "Sc", "Sc", "Sc", "Sc", "Sc", "Sc", "Sc", "Sc", "Sc", "Sc", "Sc", "Sc", "Sc", "Sc", "Sc", "Sc", "Sc", "Sc", "Sc", "Sc", "Sc", "Sc", "Sc", "Sc", "Sc", "Sc", "Sc", "Sc", "Sc", "Sc", "Sc", "Sc", "Sc", "Sc", "Sc", "Sc"], "cartesian_positions_angstrom": [[-14.005, 4.922, -16.699], [-10.878, 4.762, -16.646], [-1.114, 4.758, -16.656], [-4.32, 4.601, -16.47], [-7.659, 4.603, -16.464], [-15.643, 2.071, -16.308], [-12.363, 2.069, -16.306], [-2.736, 1.756, -15.797], [-9.256, 1.757, -15.792], [-5.994, 1.742, -15.719], [-14.0, 1.099, -14.117], [-2.323, 4.46, -13.951], [-9.662, 4.463, -13.947], [-5.994, 4.54, -13.888], [-14.005, 3.911, -13.819], [-0.714, 1.564, -12.924], [-11.278, 1.565, -12.929], [-4.189, 1.599, -12.782], [-7.81, 1.598, -12.781], [-0.159, 4.35, -12.036], [-11.836, 4.35, -12.039], [-4.092, 4.372, -11.812], [-7.898, 4.37, -11.81], [-14.004, 1.434, -10.118], [-9.977, 1.442, -10.104], [-2.018, 1.442, -10.103], [-5.997, 1.481, -10.058], [-15.99, 5.682, -9.926], [-12.018, 5.684, -9.927], [-7.98, 5.718, -9.813], [-4.016, 5.717, -9.813], [-14.007, 2.775, -8.054], [-10.022, 2.832, -8.025], [-1.982, 2.832, -8.024], [-6.001, 2.846, -7.996], [-15.997, 4.224, -7.999], [-12.015, 4.225, -8.001], [-8.009, 4.224, -7.945], [-3.992, 4.224, -7.945], [-14.008, 1.415, -6.004], [-10.006, 1.415, -6.004], [-6.004, 1.415, -6.004], [-2.001, 1.415, -6.004], [-12.007, 0.0, -6.004], [-8.005, 0.0, -6.004], [-4.002, 0.0, -6.004], [0.0, 0.0, -6.004], [-12.007, 4.245, -4.002], [-8.005, 4.245, -4.002], [-4.002, 4.245, -4.002], [0.0, 4.245, -4.002], [-10.006, 2.83, -4.002], [-6.004, 2.83, -4.002], [-2.001, 2.83, -4.002], [-14.008, 2.83, -4.002], [-10.006, 1.415, -2.001], [-6.004, 1.415, -2.001], [-2.001, 1.415, -2.001], [-14.008, 1.415, -2.001], [-8.005, 0.0, -2.001], [-4.002, 0.0, -2.001], [0.0, 0.0, -2.001], [-12.007, 0.0, -2.001], [-8.005, 4.245, 0.0], [-4.002, 4.245, 0.0], [0.0, 4.245, 0.0], [-12.007, 4.245, 0.0], [-6.004, 2.83, 0.0], [-2.001, 2.83, 0.0], [-14.008, 2.83, 0.0], [-10.006, 2.83, 0.0], [-6.004, 1.415, 2.001], [-2.001, 1.415, 2.001], [-14.008, 1.415, 2.001], [-10.006, 1.415, 2.001], [-4.002, 0.0, 2.001], [0.0, 0.0, 2.001], [-12.007, 0.0, 2.001], [-8.005, 0.0, 2.001], [-4.002, 4.245, 4.002], [0.0, 4.245, 4.002], [-12.007, 4.245, 4.002], [-8.005, 4.245, 4.002], [-2.001, 2.83, 4.002], [-14.008, 2.83, 4.002], [-10.006, 2.83, 4.002], [-6.004, 2.83, 4.002], [-2.001, 1.415, 6.004], [-14.008, 1.415, 6.004], [-10.006, 1.415, 6.004], [-6.004, 1.415, 6.004], [0.0, 0.0, 6.004], [-12.007, 0.0, 6.004], [-8.005, 0.0, 6.004], [-4.002, 0.0, 6.004], [-8.02, 4.238, 7.958], [-0.008, 4.203, 7.971], [-12.014, 4.198, 8.008], [-3.98, 4.26, 8.028], [-5.986, 2.887, 7.953], [-14.028, 2.825, 8.018], [-2.014, 2.804, 8.02], [-9.996, 2.789, 8.023], [-11.973, 0.277, 9.595], [-0.096, 5.684, 9.841], [-8.092, 5.762, 9.812], [-5.975, 1.424, 9.969], [-3.932, 5.672, 10.026], [-1.998, 1.492, 10.089], [-14.043, 1.366, 10.166], [-10.039, 1.499, 10.116], [-7.94, 4.367, 11.794], [-6.002, 2.927, 11.9], [-0.322, 4.392, 11.914], [-4.136, 4.496, 12.213], [-6.153, 5.715, 12.609], [-0.004, 1.619, 12.605], [-12.992, 0.661, 13.103], [-12.15, 3.476, 12.989], [-9.41, 3.23, 13.906], [-6.417, 1.833, 14.168], [-10.215, 0.483, 14.269], [-15.231, 4.841, 13.965], [-2.01, 4.951, 14.32], [-14.076, 2.908, 14.387], [-1.895, 2.105, 14.783], [-14.961, 0.882, 15.782], [-12.541, 4.583, 15.868], [-11.962, 1.828, 16.211], [-8.127, 0.698, 16.318], [-4.352, 1.542, 16.326], [0.114, 3.737, 16.3], [-9.34, 3.549, 16.723], [-4.959, 4.412, 16.645], [-1.484, 0.727, 16.855], [-14.173, 2.754, 18.677], [-3.077, 5.542, 18.848], [-12.728, 5.612, 18.878], [0.121, 5.611, 18.847], [-7.831, 2.64, 19.033], [-6.261, 5.662, 18.984], [-9.513, 5.526, 19.036], [-1.491, 2.617, 18.932], [-11.052, 2.732, 19.077], [-4.668, 2.735, 19.169], [0.143, 3.683, 21.515], [-14.291, 0.893, 21.518], [-3.05, 3.685, 21.611], [-1.476, 0.845, 21.588], [-6.273, 3.676, 21.631], [-4.66, 0.835, 21.632], [-9.471, 3.672, 21.62], [-7.871, 0.85, 21.654], [-12.698, 3.712, 21.556], [-11.09, 0.85, 21.604], [0.118, 5.567, 24.23], [-14.292, 2.756, 24.217], [-3.075, 5.542, 24.316], [-1.473, 2.731, 24.278], [-6.26, 5.54, 24.336], [-4.663, 2.71, 24.337], [-9.467, 5.572, 24.281], [-7.859, 2.729, 24.319], [-12.69, 5.588, 24.23], [-11.081, 2.758, 24.242], [0.095, 3.694, 26.926], [-14.302, 0.916, 26.84], [-3.078, 3.633, 27.042], [-1.495, 0.873, 26.927], [-6.264, 3.63, 27.057], [-4.673, 0.83, 27.033], [-9.45, 3.688, 26.95], [-7.854, 0.87, 26.952], [-12.688, 3.734, 26.93], [-11.073, 0.917, 26.852]]}, "structure_relaxed_in_r2scan": {"lattice_angstrom": [[0.0, 5.66, 0.0], [-16.009, 0.0, 0.0], [1.31, 0.758, 45.859]], "species": ["Sc", "Sc", "Sc", "Sc", "Sc", "Sc", "Sc", "Sc", "Sc", "Sc", "Te", "Sc", "Sc", "Sc", "Sc", "Sc", "Sc", "Sc", "Sc", "Te", "Te", "Te", "Te", "Te", "Te", "Te", "Te", "Be", "Be", "Be", "Be", "Be", "Be", "Be", "Be", "Te", "Te", "Te", "Te", "Te", "Te", "Te", "Te", "Be", "Be", "Be", "Be", "Te", "Te", "Te", "Te", "Be", "Be", "Be", "Be", "Te", "Te", "Te", "Te", "Be", "Be", "Be", "Be", "Te", "Te", "Te", "Te", "Be", "Be", "Be", "Be", "Te", "Te", "Te", "Te", "Be", "Be", "Be", "Be", "Te", "Te", "Te", "Te", "Be", "Be", "Be", "Be", "Te", "Te", "Te", "Te", "Be", "Be", "Be", "Be", "Te", "Te", "Te", "Te", "Be", "Be", "Be", "Be", "Be", "Be", "Be", "Te", "Be", "Te", "Te", "Te", "Te", "Be", "Te", "Te", "Be", "Sc", "Sc", "Te", "Sc", "Te", "Te", "Be", "Sc", "Be", "Te", "Sc", "Sc", "Sc", "Sc", "Sc", "Sc", "Te", "Te", "Be", "Sc", "Sc", "Sc", "Sc", "Sc", "Sc", "Sc", "Sc", "Sc", "Sc", "Sc", "Sc", "Sc", "Sc", "Sc", "Sc", "Sc", "Sc", "Sc", "Sc", "Sc", "Sc", "Sc", "Sc", "Sc", "Sc", "Sc", "Sc", "Sc", "Sc", "Sc", "Sc", "Sc", "Sc", "Sc", "Sc", "Sc", "Sc", "Sc", "Sc"], "cartesian_positions_angstrom": [[-14.01, 4.968, -16.794], [-10.963, 4.822, -16.613], [-1.051, 4.802, -16.633], [-4.27, 4.595, -16.497], [-7.719, 4.6, -16.494], [-15.668, 2.099, -16.394], [-12.35, 2.108, -16.388], [-2.755, 1.716, -15.742], [-9.243, 1.721, -15.738], [-5.997, 1.746, -15.737], [-14.008, 1.244, -14.145], [-2.335, 4.48, -13.993], [-9.658, 4.482, -13.988], [-5.998, 4.649, -13.97], [-14.004, 4.066, -13.912], [-0.705, 1.579, -12.981], [-11.295, 1.579, -12.985], [-4.179, 1.567, -12.769], [-7.818, 1.568, -12.767], [-0.144, 4.377, -12.052], [-11.854, 4.378, -12.053], [-4.113, 4.355, -11.823], [-7.882, 4.356, -11.82], [-14.006, 1.426, -10.093], [-9.987, 1.435, -10.085], [-2.015, 1.435, -10.085], [-6.001, 1.471, -10.036], [-15.993, 5.674, -9.927], [-12.02, 5.674, -9.928], [-7.986, 5.706, -9.831], [-4.016, 5.705, -9.833], [-14.007, 2.778, -8.054], [-10.018, 2.832, -8.03], [-1.987, 2.832, -8.03], [-6.002, 2.849, -8.0], [-16.001, 4.222, -7.993], [-12.013, 4.222, -7.994], [-8.01, 4.231, -7.945], [-3.995, 4.231, -7.946], [-14.008, 1.415, -6.004], [-10.006, 1.415, -6.004], [-6.004, 1.415, -6.004], [-2.001, 1.415, -6.004], [-12.007, 0.0, -6.004], [-8.005, 0.0, -6.004], [-4.002, 0.0, -6.004], [0.0, 0.0, -6.004], [-12.007, 4.245, -4.002], [-8.005, 4.245, -4.002], [-4.002, 4.245, -4.002], [0.0, 4.245, -4.002], [-10.006, 2.83, -4.002], [-6.004, 2.83, -4.002], [-2.001, 2.83, -4.002], [-14.008, 2.83, -4.002], [-10.006, 1.415, -2.001], [-6.004, 1.415, -2.001], [-2.001, 1.415, -2.001], [-14.008, 1.415, -2.001], [-8.005, 0.0, -2.001], [-4.002, 0.0, -2.001], [0.0, 0.0, -2.001], [-12.007, 0.0, -2.001], [-8.005, 4.245, 0.0], [-4.002, 4.245, 0.0], [0.0, 4.245, 0.0], [-12.007, 4.245, 0.0], [-6.004, 2.83, 0.0], [-2.001, 2.83, 0.0], [-14.008, 2.83, 0.0], [-10.006, 2.83, 0.0], [-6.004, 1.415, 2.001], [-2.001, 1.415, 2.001], [-14.008, 1.415, 2.001], [-10.006, 1.415, 2.001], [-4.002, 0.0, 2.001], [0.0, 0.0, 2.001], [-12.007, 0.0, 2.001], [-8.005, 0.0, 2.001], [-4.002, 4.245, 4.002], [0.0, 4.245, 4.002], [-12.007, 4.245, 4.002], [-8.005, 4.245, 4.002], [-2.001, 2.83, 4.002], [-14.008, 2.83, 4.002], [-10.006, 2.83, 4.002], [-6.004, 2.83, 4.002], [-2.001, 1.415, 6.004], [-14.008, 1.415, 6.004], [-10.006, 1.415, 6.004], [-6.004, 1.415, 6.004], [0.0, 0.0, 6.004], [-12.007, 0.0, 6.004], [-8.005, 0.0, 6.004], [-4.002, 0.0, 6.004], [-8.021, 4.242, 7.967], [-0.025, 4.213, 7.982], [-12.027, 4.199, 8.007], [-3.995, 4.271, 8.028], [-5.99, 2.88, 7.969], [-14.048, 2.823, 8.038], [-2.029, 2.806, 8.03], [-10.004, 2.793, 8.031], [-12.007, 0.232, 9.655], [-0.114, 5.693, 9.871], [-8.071, 5.768, 9.848], [-5.991, 1.454, 9.962], [-3.968, 5.7, 10.037], [-2.015, 1.498, 10.085], [-14.076, 1.36, 10.147], [-10.05, 1.472, 10.097], [-7.959, 4.35, 11.831], [-6.015, 2.913, 11.925], [-0.372, 4.439, 11.964], [-4.144, 4.488, 12.217], [-6.169, 5.545, 12.826], [0.085, 1.659, 12.72], [-12.931, 0.756, 13.253], [-12.248, 3.604, 12.767], [-9.615, 3.302, 13.916], [-6.38, 1.795, 14.165], [-10.198, 0.534, 14.347], [-15.206, 4.814, 13.984], [-2.039, 4.904, 14.434], [-14.006, 2.923, 14.409], [-1.962, 2.064, 14.741], [-14.849, 0.88, 15.802], [-12.436, 4.529, 15.843], [-11.904, 1.797, 16.366], [-8.097, 0.713, 16.368], [-4.372, 1.567, 16.386], [0.183, 3.704, 16.313], [-9.346, 3.578, 16.719], [-4.872, 4.429, 16.665], [-1.417, 0.769, 16.848], [-14.148, 2.73, 18.723], [-3.014, 5.514, 18.85], [-12.742, 5.551, 18.911], [0.153, 5.639, 18.81], [-7.819, 2.651, 19.016], [-6.238, 5.643, 19.001], [-9.529, 5.5, 19.03], [-1.509, 2.585, 18.871], [-11.022, 2.696, 19.157], [-4.67, 2.696, 19.214], [0.151, 3.729, 21.386], [-14.291, 0.936, 21.513], [-3.03, 3.731, 21.615], [-1.467, 0.892, 21.566], [-6.251, 3.724, 21.661], [-4.645, 0.858, 21.686], [-9.434, 3.7, 21.606], [-7.85, 0.889, 21.69], [-12.688, 3.743, 21.586], [-11.078, 0.859, 21.658], [0.105, 5.555, 24.174], [-14.299, 2.759, 24.138], [-3.072, 5.527, 24.364], [-1.459, 2.734, 24.158], [-6.248, 5.527, 24.392], [-4.649, 2.699, 24.261], [-9.445, 5.563, 24.255], [-7.849, 2.733, 24.243], [-12.701, 5.578, 24.194], [-11.072, 2.766, 24.162], [0.079, 3.78, 26.772], [-14.319, 0.96, 26.685], [-3.08, 3.631, 26.936], [-1.471, 0.959, 26.865], [-6.242, 3.624, 26.955], [-4.668, 0.86, 27.012], [-9.42, 3.764, 26.826], [-7.877, 0.949, 26.896], [-12.685, 3.758, 26.792], [-11.059, 0.963, 26.691]]}}, {"contact_face": "(0001)", "contact_strains_percent": [0.2, -1.8], "area_angstrom2": 113.3, "formula": "Be57Sc80Te67", "electron_barrier_eV": 1.05, "hole_barrier_eV": 1.36, "interface_energy_J_per_m2": -0.94, "rough_electron_barriers_at_the_semiconductors_upper_and_lower_faces_from_the_field_in_its_middle_eV": [1.22, 0.87], "depth_of_the_deepest_atom_whose_bonding_differs_from_the_bulks_angstrom": 4.0, "k_mesh": [4, 2, 1], "largest_force_eV_per_angstrom": 0.055, "relaxation_settled": true, "thickest_mixed_layer_angstrom": 2.8, "contact_atoms": 80, "contact_atoms_over_3.6_angstrom_from_the_semiconductors": 39, "structure_from_the_learned_potential": {"lattice_angstrom": [[-8.005, 5.66, 0.0], [-4.002, -11.32, 0.0], [-2.95, -0.222, 43.096]], "species": ["Sc", "Sc", "Sc", "Sc", "Sc", "Sc", "Sc", "Sc", "Sc", "Sc", "Sc", "Sc", "Sc", "Te", "Sc", "Te", "Te", "Sc", "Sc", "Sc", "Sc", "Sc", "Sc", "Sc", "Be", "Sc", "Te", "Te", "Sc", "Te", "Te", "Sc", "Te", "Te", "Be", "Te", "Te", "Te", "Be", "Be", "Be", "Be", "Be", "Be", "Be", "Be", "Be", "Te", "Te", "Te", "Te", "Te", "Te", "Te", "Te", "Te", "Te", "Be", "Be", "Be", "Be", "Be", "Te", "Te", "Te", "Te", "Te", "Be", "Be", "Be", "Be", "Be", "Te", "Te", "Te", "Te", "Te", "Be", "Be", "Be", "Be", "Be", "Te", "Te", "Te", "Te", "Te", "Be", "Be", "Be", "Be", "Be", "Te", "Te", "Te", "Te", "Te", "Be", "Be", "Be", "Be", "Be", "Te", "Te", "Te", "Te", "Te", "Be", "Be", "Be", "Be", "Be", "Te", "Te", "Te", "Te", "Te", "Be", "Be", "Be", "Be", "Be", "Te", "Te", "Te", "Be", "Be", "Te", "Te", "Be", "Be", "Be", "Te", "Be", "Be", "Te", "Te", "Te", "Be", "Te", "Sc", "Sc", "Sc", "Be", "Sc", "Sc", "Sc", "Sc", "Sc", "Te", "Te", "Be", "Te", "Te", "Te", "Be", "Sc", "Sc", "Sc", "Sc", "Sc", "Sc", "Sc", "Sc", "Sc", "Sc", "Sc", "Sc", "Sc", "Sc", "Sc", "Sc", "Sc", "Sc", "Sc", "Sc", "Sc", "Sc", "Sc", "Sc", "Sc", "Sc", "Sc", "Sc", "Sc", "Sc", "Sc", "Sc", "Sc", "Sc", "Sc", "Sc", "Sc", "Sc", "Sc", "Sc", "Sc", "Sc", "Sc", "Sc", "Sc", "Sc", "Sc", "Sc"], "cartesian_positions_angstrom": [[-6.564, -1.024, -17.462], [-7.046, -4.232, -17.395], [-4.578, -6.229, -17.312], [-6.378, 2.254, -17.329], [-9.791, -2.584, -17.335], [-10.082, -5.729, -17.261], [-3.936, -2.983, -17.236], [-3.627, 0.247, -17.217], [-4.802, -9.402, -17.15], [-0.993, -1.554, -17.188], [-7.563, -7.588, -17.136], [-9.286, 0.613, -17.154], [-8.133, -1.687, -15.012], [-5.259, -4.356, -14.839], [-3.067, -6.496, -14.78], [-4.261, 1.784, -14.737], [-11.076, -4.128, -14.769], [-8.266, -4.778, -14.715], [-1.763, -3.165, -14.655], [-7.055, 1.034, -14.569], [-4.839, -1.328, -14.555], [-1.701, 0.146, -14.486], [-6.574, 4.092, -14.496], [-6.237, -7.347, -14.267], [-9.308, 0.27, -13.371], [-9.694, -2.624, -12.481], [-8.376, -6.49, -12.437], [-2.848, -1.547, -12.365], [-3.737, -4.311, -12.257], [-7.308, -0.88, -12.256], [-4.299, -7.184, -12.064], [-8.298, 2.364, -11.937], [-5.965, -4.195, -10.162], [-2.046, 1.517, -10.138], [-8.017, -5.599, -10.117], [-5.993, 1.6, -10.014], [-10.033, -4.182, -10.007], [-2.0, -4.457, -9.88], [-4.166, -5.821, -9.915], [-7.828, -0.003, -9.899], [-3.986, 0.295, -9.655], [-4.097, -10.939, -9.518], [-5.978, -2.906, -8.043], [-6.05, -8.52, -8.018], [-9.993, -2.819, -7.971], [-2.03, -2.843, -7.975], [-5.96, 2.888, -7.956], [-7.988, -7.014, -8.078], [-4.017, -1.442, -8.041], [-7.95, -1.472, -8.008], [-8.026, 4.218, -8.022], [-4.026, -7.139, -7.951], [-6.004, -4.245, -6.004], [-6.004, 1.415, -6.004], [-2.001, -4.245, -6.004], [-6.004, -9.905, -6.004], [-10.006, -4.245, -6.004], [-4.002, 0.0, -6.004], [-8.005, -5.66, -6.004], [0.0, 0.0, -6.004], [-4.002, -5.66, -6.004], [-8.005, 0.0, -6.004], [-4.002, -1.415, -4.002], [-8.005, -7.075, -4.002], [-8.005, 4.245, -4.002], [-4.002, -7.075, -4.002], [-8.005, -1.415, -4.002], [-6.004, -8.49, -4.002], [-6.004, -2.83, -4.002], [-10.006, -2.83, -4.002], [-2.001, -2.83, -4.002], [-6.004, 2.83, -4.002], [-6.004, -9.905, -2.001], [-6.004, -4.245, -2.001], [-10.006, -4.245, -2.001], [-2.001, -4.245, -2.001], [-6.004, 1.415, -2.001], [-4.002, -5.66, -2.001], [-4.002, 0.0, -2.001], [-8.005, 0.0, -2.001], [-4.002, -11.32, -2.001], [-8.005, -5.66, -2.001], [-4.002, -7.075, 0.0], [-4.002, -1.415, 0.0], [-8.005, -1.415, 0.0], [-8.005, 4.245, 0.0], [-8.005, -7.075, 0.0], [-2.001, -2.83, 0.0], [-6.004, -8.49, 0.0], [-6.004, 2.83, 0.0], [-10.006, -2.83, 0.0], [-6.004, -2.83, 0.0], [-2.001, -4.245, 2.001], [-6.004, -9.905, 2.001], [-6.004, 1.415, 2.001], [-10.006, -4.245, 2.001], [-6.004, -4.245, 2.001], [-4.002, -11.32, 2.001], [-4.002, -5.66, 2.001], [-8.005, -5.66, 2.001], [-8.005, 0.0, 2.001], [-4.002, 0.0, 2.001], [-8.005, 4.245, 4.002], [-4.002, -7.075, 4.002], [-8.005, -7.075, 4.002], [-8.005, -1.415, 4.002], [-4.002, -1.415, 4.002], [-10.006, -2.83, 4.002], [-2.001, -2.83, 4.002], [-6.004, -2.83, 4.002], [-6.004, 2.83, 4.002], [-6.004, -8.49, 4.002], [-10.006, -4.245, 6.004], [-2.001, -4.245, 6.004], [-6.004, -4.245, 6.004], [-6.004, 1.415, 6.004], [-6.004, -9.905, 6.004], [-8.005, 0.0, 6.004], [-4.002, -11.32, 6.004], [-4.002, 0.0, 6.004], [-8.005, -5.66, 6.004], [-4.002, -5.66, 6.004], [-7.979, 4.199, 7.936], [-8.018, -1.436, 8.01], [-4.055, -1.308, 8.142], [-2.092, -2.73, 7.901], [-5.965, -2.752, 7.882], [-7.987, -7.102, 8.047], [-3.98, -7.051, 8.062], [-5.962, -8.521, 7.965], [-6.016, 2.785, 7.994], [-10.005, -2.848, 7.994], [-1.945, 1.246, 9.856], [-7.987, 5.386, 10.0], [-8.033, -5.663, 9.976], [-1.977, -3.996, 9.965], [-5.983, -4.115, 9.977], [-10.117, -4.189, 10.107], [-3.623, -5.77, 10.186], [-6.051, 1.777, 10.23], [-7.894, -0.376, 10.698], [-5.84, -7.155, 10.815], [-4.225, -0.081, 11.316], [-6.268, -2.362, 11.636], [-7.971, 2.984, 12.037], [-8.074, -4.346, 12.202], [-3.905, -3.635, 12.28], [-4.356, -10.385, 12.304], [-10.757, -1.928, 12.296], [-7.086, -8.837, 12.909], [-9.992, -6.466, 13.049], [-7.937, -1.862, 13.035], [-2.23, -1.328, 13.079], [-9.263, 0.425, 13.162], [-5.614, -5.698, 13.287], [-5.75, -1.328, 13.228], [-4.746, -8.31, 14.96], [-6.798, -3.274, 14.983], [-10.035, -4.393, 15.048], [-6.828, 0.115, 15.146], [-7.607, -6.6, 15.144], [-4.04, -1.787, 15.351], [-1.337, -3.43, 15.361], [-3.782, 1.332, 15.323], [-9.552, -1.432, 15.393], [-0.889, -0.283, 15.44], [-6.425, 3.348, 15.457], [-4.017, -5.078, 15.49], [-9.267, -6.322, 17.856], [-3.876, -10.047, 17.841], [-8.247, 3.599, 17.955], [-8.605, 0.286, 17.881], [-8.839, -3.079, 17.886], [-6.607, -8.242, 17.781], [-2.903, -0.214, 17.904], [-3.243, -3.491, 17.962], [-3.555, -6.879, 17.891], [-5.598, 1.631, 17.877], [-5.952, -1.636, 17.862], [-6.224, -4.963, 17.82], [-6.352, 3.422, 20.538], [-1.022, -0.327, 20.537], [-1.347, -3.648, 20.558], [-9.665, -1.311, 20.524], [-10.016, -4.597, 20.512], [-3.7, 1.542, 20.54], [-4.018, -1.764, 20.552], [-4.344, -5.095, 20.523], [-4.7, -8.371, 20.51], [-6.68, 0.116, 20.54], [-6.99, -3.21, 20.514], [-7.356, -6.487, 20.511], [-9.275, -6.339, 23.181], [-3.925, -10.111, 23.134], [-8.279, 3.594, 23.206], [-8.545, 0.289, 23.151], [-8.851, -3.064, 23.131], [-6.609, -8.228, 23.194], [-2.934, -0.172, 23.236], [-3.246, -3.533, 23.198], [-3.55, -6.85, 23.161], [-5.601, 1.712, 23.254], [-5.891, -1.632, 23.182], [-6.227, -4.96, 23.196]]}, "structure_relaxed_in_r2scan": {"lattice_angstrom": [[-8.005, 5.66, 0.0], [-4.002, -11.32, 0.0], [-2.89, -0.252, 43.035]], "species": ["Sc", "Sc", "Sc", "Sc", "Sc", "Sc", "Sc", "Sc", "Sc", "Sc", "Sc", "Sc", "Sc", "Te", "Sc", "Te", "Te", "Sc", "Sc", "Sc", "Sc", "Sc", "Sc", "Sc", "Be", "Sc", "Te", "Te", "Sc", "Te", "Te", "Sc", "Te", "Te", "Be", "Te", "Te", "Te", "Be", "Be", "Be", "Be", "Be", "Be", "Be", "Be", "Be", "Te", "Te", "Te", "Te", "Te", "Te", "Te", "Te", "Te", "Te", "Be", "Be", "Be", "Be", "Be", "Te", "Te", "Te", "Te", "Te", "Be", "Be", "Be", "Be", "Be", "Te", "Te", "Te", "Te", "Te", "Be", "Be", "Be", "Be", "Be", "Te", "Te", "Te", "Te", "Te", "Be", "Be", "Be", "Be", "Be", "Te", "Te", "Te", "Te", "Te", "Be", "Be", "Be", "Be", "Be", "Te", "Te", "Te", "Te", "Te", "Be", "Be", "Be", "Be", "Be", "Te", "Te", "Te", "Te", "Te", "Be", "Be", "Be", "Be", "Be", "Te", "Te", "Te", "Be", "Be", "Te", "Te", "Be", "Be", "Be", "Te", "Be", "Be", "Te", "Te", "Te", "Be", "Te", "Sc", "Sc", "Sc", "Be", "Sc", "Sc", "Sc", "Sc", "Sc", "Te", "Te", "Be", "Te", "Te", "Te", "Be", "Sc", "Sc", "Sc", "Sc", "Sc", "Sc", "Sc", "Sc", "Sc", "Sc", "Sc", "Sc", "Sc", "Sc", "Sc", "Sc", "Sc", "Sc", "Sc", "Sc", "Sc", "Sc", "Sc", "Sc", "Sc", "Sc", "Sc", "Sc", "Sc", "Sc", "Sc", "Sc", "Sc", "Sc", "Sc", "Sc", "Sc", "Sc", "Sc", "Sc", "Sc", "Sc", "Sc", "Sc", "Sc", "Sc", "Sc", "Sc"], "cartesian_positions_angstrom": [[-6.597, -0.983, -17.437], [-7.023, -4.147, -17.511], [-4.577, -6.212, -17.321], [-6.351, 2.271, -17.438], [-9.825, -2.563, -17.47], [-10.052, -5.703, -17.282], [-3.942, -2.93, -17.368], [-3.615, 0.201, -17.17], [-4.877, -9.417, -17.088], [-0.94, -1.574, -17.079], [-7.557, -7.518, -17.149], [-9.366, 0.631, -17.21], [-8.35, -1.6, -15.083], [-5.129, -4.399, -14.92], [-3.198, -6.646, -14.736], [-4.284, 1.857, -14.761], [-11.034, -4.154, -14.782], [-8.144, -4.68, -14.792], [-2.146, -3.311, -14.689], [-7.213, 1.155, -14.746], [-5.037, -1.388, -14.619], [-1.738, 0.106, -14.416], [-6.381, 4.145, -14.47], [-6.319, -7.244, -14.276], [-9.414, 0.293, -13.396], [-9.642, -2.708, -12.515], [-8.391, -6.301, -12.405], [-3.084, -1.501, -12.325], [-3.824, -4.303, -12.267], [-7.39, -0.845, -12.337], [-4.295, -7.194, -12.016], [-8.427, 2.434, -12.101], [-5.97, -4.188, -10.1], [-2.047, 1.495, -10.095], [-8.022, -5.561, -10.068], [-5.989, 1.583, -10.075], [-10.027, -4.159, -9.933], [-1.998, -4.411, -9.898], [-4.142, -5.804, -9.92], [-7.851, 0.036, -9.96], [-3.99, 0.177, -9.828], [-4.077, -10.958, -9.543], [-5.979, -2.876, -8.031], [-6.041, -8.515, -8.023], [-9.994, -2.784, -7.952], [-2.034, -2.842, -7.996], [-5.958, 2.845, -8.007], [-7.993, -7.036, -8.061], [-4.017, -1.426, -8.032], [-7.957, -1.434, -8.02], [-8.014, 4.208, -8.014], [-4.03, -7.117, -7.943], [-6.004, -4.245, -6.004], [-6.004, 1.415, -6.004], [-2.001, -4.245, -6.004], [-6.004, -9.905, -6.004], [-10.006, -4.245, -6.004], [-4.002, 0.0, -6.004], [-8.005, -5.66, -6.004], [0.0, 0.0, -6.004], [-4.002, -5.66, -6.004], [-8.005, 0.0, -6.004], [-4.002, -1.415, -4.002], [-8.005, -7.075, -4.002], [-8.005, 4.245, -4.002], [-4.002, -7.075, -4.002], [-8.005, -1.415, -4.002], [-6.004, -8.49, -4.002], [-6.004, -2.83, -4.002], [-10.006, -2.83, -4.002], [-2.001, -2.83, -4.002], [-6.004, 2.83, -4.002], [-6.004, -9.905, -2.001], [-6.004, -4.245, -2.001], [-10.006, -4.245, -2.001], [-2.001, -4.245, -2.001], [-6.004, 1.415, -2.001], [-4.002, -5.66, -2.001], [-4.002, 0.0, -2.001], [-8.005, 0.0, -2.001], [-4.002, -11.32, -2.001], [-8.005, -5.66, -2.001], [-4.002, -7.075, 0.0], [-4.002, -1.415, 0.0], [-8.005, -1.415, 0.0], [-8.005, 4.245, 0.0], [-8.005, -7.075, 0.0], [-2.001, -2.83, 0.0], [-6.004, -8.49, 0.0], [-6.004, 2.83, 0.0], [-10.006, -2.83, 0.0], [-6.004, -2.83, 0.0], [-2.001, -4.245, 2.001], [-6.004, -9.905, 2.001], [-6.004, 1.415, 2.001], [-10.006, -4.245, 2.001], [-6.004, -4.245, 2.001], [-4.002, -11.32, 2.001], [-4.002, -5.66, 2.001], [-8.005, -5.66, 2.001], [-8.005, 0.0, 2.001], [-4.002, 0.0, 2.001], [-8.005, 4.245, 4.002], [-4.002, -7.075, 4.002], [-8.005, -7.075, 4.002], [-8.005, -1.415, 4.002], [-4.002, -1.415, 4.002], [-10.006, -2.83, 4.002], [-2.001, -2.83, 4.002], [-6.004, -2.83, 4.002], [-6.004, 2.83, 4.002], [-6.004, -8.49, 4.002], [-10.006, -4.245, 6.004], [-2.001, -4.245, 6.004], [-6.004, -4.245, 6.004], [-6.004, 1.415, 6.004], [-6.004, -9.905, 6.004], [-8.005, 0.0, 6.004], [-4.002, -11.32, 6.004], [-4.002, 0.0, 6.004], [-8.005, -5.66, 6.004], [-4.002, -5.66, 6.004], [-7.991, 4.226, 7.95], [-8.012, -1.44, 7.989], [-4.042, -1.316, 8.053], [-2.086, -2.718, 7.899], [-5.95, -2.751, 7.9], [-7.992, -7.083, 8.038], [-3.992, -7.045, 8.063], [-5.978, -8.537, 8.005], [-6.02, 2.814, 8.008], [-10.008, -2.847, 8.027], [-1.984, 1.251, 9.922], [-7.992, 5.393, 10.054], [-8.072, -5.731, 10.047], [-2.005, -3.963, 9.97], [-5.955, -4.1, 9.989], [-10.096, -4.174, 10.116], [-3.686, -5.714, 10.174], [-6.038, 1.749, 10.232], [-7.936, -0.324, 10.675], [-5.836, -7.198, 10.908], [-4.298, 0.038, 11.72], [-6.269, -2.3, 11.639], [-7.911, 3.017, 12.068], [-7.996, -4.326, 12.222], [-3.937, -3.541, 12.324], [-4.383, -10.379, 12.376], [-10.772, -1.84, 12.365], [-7.073, -8.802, 13.021], [-9.974, -6.424, 13.081], [-7.828, -1.832, 13.062], [-2.174, -1.336, 13.181], [-9.199, 0.467, 13.188], [-5.497, -5.698, 13.338], [-5.639, -1.55, 13.354], [-4.686, -8.267, 14.922], [-6.732, -3.301, 15.017], [-9.966, -4.372, 15.069], [-6.726, 0.123, 15.061], [-7.563, -6.544, 15.176], [-3.999, -1.732, 15.446], [-1.271, -3.377, 15.383], [-3.701, 1.402, 15.444], [-9.429, -1.414, 15.434], [-0.824, -0.217, 15.515], [-6.402, 3.383, 15.485], [-3.896, -5.033, 15.528], [-9.261, -6.331, 17.897], [-3.833, -10.025, 17.93], [-8.235, 3.606, 18.015], [-8.582, 0.31, 17.897], [-8.778, -3.108, 17.937], [-6.581, -8.224, 17.85], [-2.872, -0.197, 17.979], [-3.215, -3.498, 18.049], [-3.501, -6.906, 17.899], [-5.582, 1.628, 17.914], [-5.946, -1.635, 17.898], [-6.154, -4.979, 17.874], [-6.317, 3.42, 20.518], [-0.989, -0.307, 20.53], [-1.304, -3.65, 20.586], [-9.613, -1.303, 20.445], [-9.981, -4.594, 20.51], [-3.67, 1.55, 20.536], [-3.958, -1.745, 20.537], [-4.289, -5.103, 20.499], [-4.678, -8.346, 20.556], [-6.638, 0.115, 20.532], [-6.907, -3.207, 20.515], [-7.33, -6.484, 20.484], [-9.238, -6.357, 23.104], [-3.873, -10.141, 23.042], [-8.261, 3.596, 23.126], [-8.505, 0.253, 23.074], [-8.79, -3.049, 23.004], [-6.6, -8.259, 23.132], [-2.905, -0.185, 23.238], [-3.234, -3.554, 23.147], [-3.489, -6.866, 23.116], [-5.599, 1.698, 23.228], [-5.82, -1.638, 23.107], [-6.196, -5.008, 23.097]]}}], "notes_on_the_results": {"notes": ["in cells 1, 2 and 3 the two interfaces together are rich in the semiconductor's anions, as the search could choose among a face's endings and add atoms; a real contact with fewer to draw on could have another barrier", "in all of its cells the two crystals have mixed, so the interface isn't abrupt: the barrier there is that of the mixed layer found, and not of the contact's own crystal and face, and the interface energy includes the heat of that reaction, as far as this thin cell and short search let it go", "the search could add or remove atoms at the chemical potentials given, as if from a reservoir, and the interface energy includes what that gained; had the two crystals been their only source, with pure elements left over, the same cells would give −0.79 J/m², or less if those elements reacted in turn"]}, "run_times": ["structure search with the learned potential PET-MAD, 6 runs (119 to 204 atoms): 482 to 787 s each on 16 vCPUs (AMD EPYC, Intel Xeon).", "r²SCAN relaxation in our DFT code, 2 runs (119 to 175 atoms): 136 to 299 s each on 16 vCPUs (AMD EPYC).", "r²SCAN single point in our DFT code (119 atoms): 637 s on 16 vCPUs (AMD EPYC).", "r²SCAN single point in our DFT code, 2 runs (175 to 204 atoms): 151 to 231 s each on 60 vCPUs (AMD EPYC).", "r²SCAN relaxation in our DFT code (204 atoms): 685 s on 60 vCPUs (AMD EPYC)."]}